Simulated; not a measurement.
{"formula": "SrAl2Sb2", "space_group": "R-3m", "property": "band gap", "method": {"name": "HSE06, without phonons or spin–orbit coupling, but for the values that name the coupling", "program": "dft"}, "notes": ["The change that spin–orbit coupling makes to the gap is from HSE06 made self-consistent with it.", "Coordinates of k are in the reciprocal axes of the conventional cell."], "structure": {"cell": {"a": 4.362, "c": 27.109}, "sites": [["Sr", "3a", 0, 0, 0], ["Al", "6c", 0, 0, 0.4531], ["Sb", "6c", 0, 0, 0.2523]], "relaxed_in": "r²SCAN+rVV10", "starting_structure": "a calculated one from the Alexandria database"}, "values": {"band_gap_eV": 0.32, "gap_type": "indirect", "valence_top_at": "zone-boundary point k = (0, 0, 1.5)", "conduction_bottom_at": "zone-boundary point k = (0, 0.5, 1)", "least_direct_gap_eV": 0.99, "least_direct_gap_at": "zone-boundary point k = (0, 0, 1.5)", "band_gap_with_spin_orbit_eV": 0.28, "least_direct_gap_with_spin_orbit_eV": 0.96}, "ground_state": {"method": "r²SCAN+rVV10", "program": "dft", "energy_above_hull_meV_per_atom": 36, "band_gap_eV": 0.1, "band_gap_with_spin_orbit_eV": 0.07, "magnetic_order": "none"}, "notes_on_the_results": {"on_the_method": {"known_error": "In our tests on 27 semiconductors to which it gave under 1 eV, HSE06 missed the measured gap by 0.2 eV on average."}}, "run_times": {"this_property": ["HSE06 single point with band energies, 2 runs (5 atoms, 100 k-points): 14 s (bands at 3 k-points) and 15 s (bands at 2 k-points) on 16 vCPUs (AMD EPYC).", "HSE06 single point (5 atoms, 32 k-points): 10 s on 16 vCPUs (AMD EPYC).", "HSE06+SOC single point (5 atoms, 32 k-points): 17 s on 16 vCPUs (AMD EPYC).", "Together these used 15 vCPU-minutes."]}}